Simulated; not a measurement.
{"formula": "ThPtGa", "space_group": "P-62m", "property": "orbital make-up of the electronic states", "method": {"name": "r²SCAN, with Löwdin's projections of the states", "program": "our DFT code", "known_error": "In our tests on 61 crystals, our DFT code and VASP agreed within 0.05 eV on a centre and 1 point on a share nine times in ten, but another choice of orbitals often changes a share by 10 to 60% of itself, and typically moves a centre by 0.1 eV, or by 0.3 for an early metal's d and 0.7 for a metal's p."}, "notes": ["Our DFT code projects the states on free atoms' orbitals, made orthogonal by Löwdin's method, and our own script averages over energy, so counts and shares are approximate.", "A shell's centre is the mean energy of the middle 80% of its filled states, over all its element's atoms, and its marks are the means around their 10% and 90% points. Its count includes its share of the bonds, so a formally empty shell has one too.", "Energies are from the Fermi level, and states are counted down to −12 eV, or −17 for Th 6d, Ga 4s and Ga 4p. A shell may have gaps between its marks, so its centre is a mean and needn't be a level. Weight in a distant band can pull a mark far out, and the centre too.", "Densities of states are of both spins, and are converged to about 5%, except beside narrow peaks and in dips. Those at the Fermi level are averaged over about 0.1 eV, so beside a steep edge they take in its tail.", "The rest of the states lies in shells that aren't named, such as most elements' outer s, or in no orbital, as between the atoms. Most metals' empty p shells aren't projected on, so their neighbours' counts and shares take in part of that weight.", "The d shell of Th is wide enough to take in part of the neighbours' states, so its weight in the filled states and at the Fermi level can be too high.", "The f shell of Th is empty in the free atom, so its count is mixed in from other states, and its weight in the filled states and at the Fermi level depends much on the projection.", "These states are calculated without spin–orbit coupling, which would split Pt 5d, Th 5f and Th 6d."], "caution": "The crystal's structure or ground state is in some doubt; see the notes after the results.", "values": {"filled_shells": {"Th 6d": {"electrons_per_atom": 2.7, "centre_eV": -3.07, "lower_mark_eV": -6.3, "upper_mark_eV": -0.5}, "Th 5f": {"electrons_per_atom": 0.6, "centre_eV": -2.25, "lower_mark_eV": -4.7, "upper_mark_eV": -0.3}, "Pt 5d": {"electrons_per_atom": 8.7, "centre_eV": -4.12, "lower_mark_eV": -5.2, "upper_mark_eV": -2.8}, "Ga 4s": {"electrons_per_atom": 1.1, "centre_eV": -6.53, "lower_mark_eV": -8.8, "upper_mark_eV": -2.2}, "Ga 4p": {"electrons_per_atom": 2.1, "centre_eV": -2.84, "lower_mark_eV": -6.2, "upper_mark_eV": -0.5}}, "states_at_the_fermi_level_per_eV_per_atom": 0.35, "mean_states_per_eV_per_atom_in_ranges_from_the_fermi_level": {"−1.5 to 0 eV": 0.57, "−0.3 to 0 eV": 0.38, "0 to 0.3 eV": 0.32, "0 to 1.5 eV": 0.66}, "shares_at_the_fermi_level_percent": {"Th 6d": 46, "Ga 4p": 20, "Th 5f": 13, "Pt 5d": 8, "Ga 4s": 1, "the rest": 12}, "states_at_the_fermi_level_per_eV_per_atom_of_its_element": {"Th 6d": 0.48, "Th 5f": 0.14, "Pt 5d": 0.084, "Ga 4s": 0.015, "Ga 4p": 0.2}}, "structure": {"cell": {"a": 7.347, "c": 4.092}, "sites": [["Th", "3f", 0.4146, 0, 0], ["Pt", "1a", 0, 0, 0], ["Pt", "2d", "1/3", "2/3", 0.5], ["Ga", "3g", 0.7609, 0, 0.5]], "relaxed_in": "r²SCAN", "starting_structure": "a calculated one from the Materials Project"}, "ground_state": {"method": "r²SCAN", "program": "our DFT code", "energy_above_hull_meV_per_atom": 0, "magnetic_order": "none"}, "notes_on_the_results": {"notes": ["Within 1.5 eV of the Fermi level the density of states, per eV and atom and averaged over about 0.1 eV, is highest (1.08) at +1.10 eV. Within 1.5 eV of the Fermi level it is lowest (0.27) at +0.10 eV.", "The remaining notes are on the crystal's structure and ground state.", "Learned potentials relaxed some other structures of this formula and put them higher, and DFT didn't calculate them, so one may still be lower."]}, "run_times": {"this_property": ["Our DFT code, r²SCAN single point with density of states (9 atoms, 324 k-points, 1,936-point k-mesh for the density of states): 29 s on 16 vCPUs (AMD EPYC)."]}}